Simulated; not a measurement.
{"formula": "AgAlSe2", "space_group": "P-4m2", "property": "Pockels effect", "method": {"name": "r²SCAN perturbation theory for χ⁽²⁾, the Raman tensors and the Born charges, and r²SCAN+rVV10 finite displacements for the vibrations at Γ, in a clamped cell at 0 K and at low optical frequency", "program": "The DFT code for χ⁽²⁾, the Raman tensors and the refractive indices for the vibrations, the Born charges and the clamped permittivity for the crystal's structure, with our own scripts for combining those by Veithen, Gonze and Ghosez's formula", "known_error": "In our tests on three crystals whose gaps in r²SCAN are under 1.5 eV, CdSe's r was 0.9 times the measured one, GaAs's 1.4 times, and CuCl's had the wrong sign."}, "notes": ["r is in Voigt's notation, with x, y and z along a, b and c. Symmetry gives the entries that aren't listed, and all change sign in the inverted crystal.", "Each largest value is over all polarisations of the light and directions of the field. The field's sense, which isn't given, is the one that makes r positive, and its parts' signs follow that.", "A field E changes the refractive index n by −n³rE/2.", "The remaining notes are on the crystal's structure and ground state.", "r²SCAN+rVV10 puts Cu's and Ag's filled d levels too high, so such a compound's gap is typically 0.6 to 1.1 eV too narrow, and can close."], "values": {"largest_r_pm_per_V": 1.12, "largest_n3r_pm_per_V": 17.5, "largest_n3r_over_the_permittivity_along_the_field_pm_per_V": 2.07, "of_the_largest_r": {"light_polarised": "at θ = 46° from z and φ = 0° from x", "field": "at θ = 79° from z and φ = 0° from x", "electrons_part_pm_per_V": 0.07, "ions_part_pm_per_V": 1.05, "clamped_permittivity_along_the_field": 8.41, "vibrations_that_give_most": [{"frequency_cm-1": 145, "part_pm_per_V": 0.76, "kinetic_energy": "76% on Se and 22% on Ag"}, {"frequency_cm-1": 46, "part_pm_per_V": 0.41, "kinetic_energy": "44% on Se, 41% on Ag and 15% on Al"}, {"frequency_cm-1": 321, "part_pm_per_V": -0.15, "kinetic_energy": "74% on Al and 26% on Se"}]}, "r_pm_per_V": {"r51": 1.1, "r13": 0.42}, "electrons_parts_pm_per_V": {"r51": 0.06, "r13": 0.07}, "ions_parts_pm_per_V": {"r51": 1.04, "r13": 0.36}, "refractive_indices_for_light_polarised": {"across c": 2.446, "along c": 2.55}}, "measured": ["Measured on AgAlSe2 (chalcopyrite, I-42d): refractive index 2.47."], "structure": {"cell": {"a": 3.921, "c": 6.309}, "sites": [["Ag", "1a", 0, 0, 0], ["Al", "1c", 0.5, 0.5, 0.5], ["Se", "2g", 0, 0.5, 0.2788]], "relaxed_in": "r²SCAN+rVV10", "starting_structure": "a calculated one from the Alexandria database"}, "ground_state": {"method": "r²SCAN+rVV10", "program": "dft", "energy_above_hull_meV_per_atom": 36, "magnetic_order": "none"}, "notes_on_the_results": {"notes": ["The electrons' response keeps r²SCAN's own gap, which is about 1.4 eV on its k-mesh, though a mesh can miss the band edges. The cell is clamped, as above its acoustic resonances, so the part that a piezoelectric strain adds is left out.", "The product n³r is largest for about the same light and field as r.", "The ratio of n³r to the clamped permittivity along the field is largest for about the same light and field as r.", "The structure was relaxed with older ones. The vibrations and the Born charges have the older ones too.", "The remaining notes are on the crystal's structure and ground state.", "The crystal lies 36 meV per atom above another structure of this formula, a measured one (COD 1509160) in space group I-42d."]}, "run_times": {"this_property": ["r²SCAN+rVV10 finite-difference Γ-point phonons with their ground state (4 atoms, 216 k-points): 18 s on 16 vCPUs (AMD EPYC).", "r²SCAN DFPT permittivity and Born charges with their ground state (4 atoms, 216 k-points, further k-points of its own for the field's response): 30 s on 4 vCPUs (AMD EPYC).", "r²SCAN DFPT Raman tensors and χ⁽²⁾ with their ground state (4 atoms, 144 k-points, further k-points of its own for the field's response): 5.0 min on 16 vCPUs (Intel Xeon).", "Together these used 88 vCPU-minutes."]}}